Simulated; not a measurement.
{"formula": "RhRuTaO6", "space_group": "P4_2nm", "property": "orbital make-up of the electronic states", "method": {"name": "r²SCAN, with Löwdin's projections of the states", "program": "our DFT code", "known_error": "In our tests on 61 crystals, our DFT code and VASP agreed within 0.05 eV on a centre and 1 point on a share nine times in ten, but another choice of orbitals often changes a share by 10 to 60% of itself, and typically moves a centre by 0.1 eV, or by 0.3 for an early metal's d and 0.7 for a metal's p."}, "notes": ["Our DFT code projects the states on free atoms' orbitals, made orthogonal by Löwdin's method, and our own script averages over energy, so counts and shares are approximate.", "A shell's centre is the mean energy of the middle 80% of its filled states, over all its element's atoms, and its marks are the means around their 10% and 90% points. Its count includes its share of the bonds, so a formally empty shell has one too.", "What a shell has below the lowest energy that is counted, as in the 2s bands of N, O and F, is left out, so its count can be short.", "Energies are from the valence-band top, and states are counted down to −12 eV. A shell may have gaps between its marks, so its centre is a mean and needn't be a level. Weight in a distant band can pull a mark far out, and the centre too.", "The shares of the highest filled and the lowest empty state are means over any states that are degenerate with them. Those within 0.3 eV can differ, since a flatter band nearby can outweigh that state.", "The rest of the states lies in shells that aren't named, such as most elements' outer s, or in no orbital, as between the atoms. Most metals' empty p shells aren't projected on, so their neighbours' counts and shares take in part of that weight.", "These states are calculated without spin–orbit coupling, which would split Ta 5d.", "The remaining notes are on the crystal's structure and ground state.", "The magnetic orders were compared without spin–orbit coupling, which is strong on Ru, and can change which is lowest.", "r²SCAN can choose the wrong magnetic order, or give one to a crystal that really has none."], "caution": "The crystal's structure or ground state is in some doubt; see the notes after the results.", "structure": {"cell": {"a": 4.651, "c": 9.143}, "sites": [["Rh", "2a", 0, 0, 0], ["Ru", "2a", 0, 0, 0.3379], ["Ta", "2a", 0, 0, 0.6671], ["O", "4c", 0.1949, 0.1949, 0.1704], ["O", "4c", 0.1977, 0.1977, 0.5067], ["O", "4c", 0.202, 0.202, 0.83]], "relaxed_in": "r²SCAN", "starting_structure": "a calculated one from the Alexandria database"}, "values": {"filled_shells": {"Rh 4d": {"electrons_per_atom": 7.2, "centre_eV": -2.68, "lower_mark_eV": -6.8, "upper_mark_eV": -0.5}, "Ru 4d": {"electrons_per_atom": 5.9, "centre_eV": -3.35, "lower_mark_eV": -7.1, "upper_mark_eV": -0.4}, "Ta 5d": {"electrons_per_atom": 2.3, "centre_eV": -5.45, "lower_mark_eV": -7.4, "upper_mark_eV": -1.7}, "O 2p": {"electrons_per_atom": 4.9, "centre_eV": -4.61, "lower_mark_eV": -7.0, "upper_mark_eV": -1.8}}, "shares_within_0.3_eV_of_the_valence_band_top_percent": {"Ru 4d": 37, "O 2p": 33, "Rh 4d": 26, "Ta 5d": 2, "the rest": 2}, "shares_within_0.3_eV_of_the_conduction_band_bottom_percent": {"Ru 4d": 58, "O 2p": 25, "Rh 4d": 10, "Ta 5d": 5, "the rest": 2}, "shares_of_the_highest_filled_state_percent": {"O 2p": 44, "Rh 4d": 38, "Ru 4d": 16, "the rest": 1}, "shares_of_the_lowest_empty_state_percent": {"Ru 4d": 57, "O 2p": 25, "Rh 4d": 11, "Ta 5d": 5, "the rest": 2}}, "ground_state": {"method": "r²SCAN", "program": "our DFT code", "energy_above_hull_meV_per_atom": 25, "magnetic_order": "antiferromagnetic"}, "notes_on_the_results": {"notes": ["The remaining notes are on the crystal's structure and ground state.", "Without a U, the gap in r²SCAN of a compound with moments on an open d shell can be several times too narrow."]}, "run_times": {"this_property": ["Our DFT code, r²SCAN single point with density of states (36 atoms, 5×5×5 k-mesh, 9×9×9 k-mesh for the density of states, spin-polarised): 2.0 min on 16 vCPUs (AMD EPYC)."]}}